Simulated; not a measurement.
{"material": "amorphous SiO₂/largely crystalline HfO₂ with an oxide layer of 75% Al and 25% W", "family": "dipole layers between amorphous silica and largely crystalline hafnia", "design": {"dopant": "W", "codopant": "Al", "share": 75}, "added_cations_1e14_per_cm2": {"Al": 5.44, "W": 1.81}, "method": "Learned potentials made this structure. NEP89 quenched the two films, and PET-MAD relaxed them, and then, with every mass set to 25 u, melted the middle of the stack at 5000 K, held it at 3200 K for 4.5 ps, cooled it to 1400 K in 9 ps and then to 100 K, and relaxed it. r²SCAN at 500 eV (PAW, Γ point, dipole correction) then relaxed it for up to 12 steps, towards 0.12 eV/Å. Atoms tagged 0 stayed where the potentials put them, and those tagged 2 moved as one body. The undoped stacks' and crystalline oxides' values were calculated beforehand in the DFT code, with the same PAW files. A threshold shift is the vacuum step of a blank, which is the same stack with a layer of HfO₂, less this stack's.", "check_against_measurements": "This method missed its check: for six elements, differences between mean shifts were 0.32 V off, where 0.25 was allowed and predicting no change gives 0.44. That supports a large change's direction, and not its size. The other quantities are unchecked. Measured with Al alone, in other stacks: +40 mV for each 10¹⁴/cm² (Suarez-Segovia et al., IEEE Electron Device Letters), and +0.12 V for 0.56 nm of its oxide (Zheng et al., IEEE Transactions on Electron Devices, 2022). No measured shift was compared for W.", "limits": "There is no silicon channel, gate metal or fixed charge, and the layer was put at the interface by hand. The potentials have no explicit long-range electrostatics. PET-MAD's energies favour large dipoles more than r²SCAN's do, so it probably exaggerates differences between layers. The slab's free faces can set its gap. The melt's height is fixed by an assumed volume for each oxide, which the added thickness mostly repeats.", "note": "This is one small glass. Its step scatters from glass to glass by 0.6 to 1.2 V, depending on the layer, so only the mean of many is a prediction. A state's shares are as the DFT code divides it among the atoms, and another division would give other shares.", "zero_of_the_shifts": "The blank only adds HfO₂ to HfO₂, which should shift nothing, yet its vacuum step lies 0.26 ± 0.05 V from that of the stack with no layer, for an unknown cause. So the zero of these shifts is unsure by about that much, and those from the blank were mostly more negative than the measured ones.", "threshold_shift_of_all_cells_V": {"mean": 0.065, "standard_error": 0.077, "cells": 125, "mean_from_the_stack_with_no_layer": 0.329}, "r2SCAN": {"vacuum_step_hafnia_less_silica_eV": -1.821, "slab_gap_eV": 4.077, "highest_filled_state_shares": {"O": 0.94, "Si": 0.0, "Hf": 0.06, "W": 0.0, "Al": 0.0}, "lowest_empty_state_shares": {"O": 0.41, "Si": 0.0, "Hf": 0.05, "W": 0.52, "Al": 0.01}, "threshold_shift_V": 0.814, "largest_force_left_eV_per_angstrom": 0.111, "dopants": {"Al": {"effective_coordination_number": 4.33, "oxygen_bond_angstrom": 1.815, "share_of_its_oxygens_on_Si": 0.09, "share_of_its_oxygens_on_Hf": 0.68}, "W": {"effective_coordination_number": 3.98, "oxygen_bond_angstrom": 1.795, "share_of_its_oxygens_on_Si": 0.0, "share_of_its_oxygens_on_Hf": 0.5}}, "Si_O_Si_bridges": 47, "oxygens_on_one_Si": 2, "O_O_bonds": 0}, "structure_from_the_learned_potentials": {"cell_angstrom": [10.5, 10.5, 29.0], "elements": "O Si O Si O O O O O O Si O Si O O O O Si O Si O O O Si O O Si O O O O Si Si Si O O Si O Si O O O O O O O Si Si Si O Si O Si Si O Si O O O O Si O Si Si O O O O O O Si O O Hf O O Hf Hf Hf Hf O Hf O O Hf O Hf Hf Hf Hf O Hf O O O Hf O O Hf Hf O O O O O O O O O O O Hf Hf O O O O O Hf O Hf Hf O Hf Hf O O O Hf O O O O O O O Hf O O O O O O O W Al O O O Al O O Al O O O O O O O O Al O O Al Al W", "tags": "01110011101001001010010001100110000011100011000111010000011110111111101121121222211212222111122112211222212212121121222121121112222112111112121111111111111111111111111", "positions_angstrom": [[3.092, 1.121, 7.56], [0.359, 8.722, 11.343], [5.387, 5.941, 9.656], [5.848, 9.186, 10.766], [2.183, 6.984, 5.769], [3.866, 6.94, 7.809], [1.761, 2.214, 9.573], [10.228, 8.229, 9.912], [2.806, 0.823, 11.546], [9.058, 6.115, 8.478], [2.86, 9.943, 10.689], [5.565, 9.463, 7.402], [1.804, 0.98, 8.525], [0.24, 5.771, 10.445], [3.583, 2.873, 5.746], [0.832, 9.074, 6.407], [9.36, 1.531, 9.974], [8.568, 6.41, 6.968], [1.98, 10.111, 9.339], [7.041, 9.083, 7.963], [3.903, 4.361, 8.043], [0.003, 7.561, 12.421], [1.005, 6.893, 8.08], [4.42, 4.039, 6.529], [9.868, 6.897, 6.078], [5.498, 7.844, 11.586], [6.863, 1.333, 11.912], [9.535, 0.22, 5.399], [8.294, 2.97, 8.028], [0.536, 2.135, 11.918], [4.383, 9.675, 10.278], [8.001, 0.454, 5.932], [0.483, 0.132, 6.134], [3.167, 1.306, 5.955], [6.786, 10.088, 5.194], [8.024, 4.979, 6.345], [3.033, 5.05, 11.613], [7.256, 6.046, 11.483], [8.153, 4.76, 11.919], [7.524, 7.674, 7.209], [7.779, 2.079, 5.753], [0.487, 0.898, 7.581], [6.876, 8.879, 9.54], [7.23, 4.067, 13.009], [7.997, 10.326, 7.461], [5.934, 3.531, 6.735], [3.774, 6.914, 6.165], [8.2, 2.64, 9.655], [1.995, 2.182, 11.187], [2.005, 8.779, 11.427], [7.532, 3.424, 6.677], [4.541, 5.473, 12.084], [3.947, 5.738, 8.916], [5.308, 9.598, 5.804], [4.627, 8.132, 5.453], [0.841, 7.464, 6.556], [4.285, 0.281, 5.387], [6.833, 2.046, 10.397], [6.589, 10.249, 11.684], [10.215, 10.145, 11.699], [9.766, 1.187, 11.52], [4.343, 5.45, 5.701], [10.362, 6.75, 9.227], [5.685, 6.288, 11.217], [8.507, 3.959, 10.555], [1.802, 5.607, 12.525], [2.881, 3.444, 11.634], [2.866, 5.658, 10.104], [8.442, 1.469, 12.408], [1.712, 0.873, 5.322], [0.296, 6.006, 12.054], [5.831, 1.776, 13.06], [3.8, 3.096, 21.799], [8.74, 10.282, 15.896], [2.797, 1.246, 19.846], [9.001, 8.343, 23.754], [9.074, 6.569, 16.422], [10.297, 3.091, 23.382], [2.386, 8.344, 22.281], [5.049, 3.092, 23.384], [6.521, 10.092, 21.992], [9.381, 3.176, 19.74], [1.396, 8.412, 16.445], [9.05, 6.591, 21.796], [9.376, 10.137, 19.735], [9.0, 1.345, 23.754], [10.297, 6.591, 23.382], [10.299, 10.091, 23.383], [7.634, 1.342, 22.278], [1.266, 4.803, 17.949], [2.631, 8.441, 20.144], [4.052, 3.334, 19.709], [6.017, 8.978, 16.662], [9.049, 10.091, 21.797], [3.752, 8.345, 23.757], [9.15, 6.537, 19.696], [10.488, 6.756, 17.942], [3.751, 4.848, 23.758], [2.385, 4.845, 22.282], [4.028, 6.397, 19.672], [3.034, 10.056, 15.051], [0.942, 4.842, 23.804], [3.751, 1.345, 23.756], [9.001, 4.844, 23.755], [1.272, 6.594, 21.993], [0.265, 10.421, 15.06], [9.051, 3.092, 21.796], [6.194, 8.341, 23.802], [0.634, 10.242, 18.113], [6.523, 3.091, 21.993], [0.513, 2.929, 18.344], [5.049, 10.091, 23.383], [4.009, 9.924, 19.646], [7.918, 8.442, 20.151], [6.193, 1.342, 23.805], [7.845, 5.242, 15.527], [1.272, 3.092, 21.995], [1.272, 10.094, 21.994], [7.636, 4.842, 22.278], [7.886, 1.328, 20.19], [2.384, 1.343, 22.282], [1.364, 8.208, 18.492], [2.38, 5.426, 16.074], [7.634, 8.342, 22.279], [6.704, 8.602, 18.419], [5.218, 4.845, 19.868], [8.161, 10.309, 17.979], [3.8, 10.093, 21.798], [5.048, 6.591, 23.382], [6.521, 6.592, 21.992], [3.801, 6.595, 21.798], [10.139, 4.702, 16.595], [7.909, 6.896, 18.026], [0.943, 8.342, 23.806], [2.616, 4.74, 20.148], [8.068, 4.842, 20.194], [8.612, 3.343, 16.385], [7.238, 0.151, 14.84], [2.476, 6.526, 18.386], [0.943, 1.341, 23.806], [10.472, 4.948, 19.621], [6.193, 4.841, 23.804], [5.127, 8.088, 19.565], [4.824, 1.009, 15.956], [4.021, 6.124, 16.038], [6.1, 1.44, 14.752], [9.565, 5.154, 12.661], [6.758, 2.934, 15.471], [8.004, 2.791, 18.191], [6.862, 1.369, 18.727], [4.008, 7.804, 15.498], [5.238, 2.188, 18.406], [1.288, 1.374, 18.718], [10.392, 8.366, 19.871], [9.375, 1.694, 15.948], [2.256, 1.3, 17.036], [5.875, 10.409, 19.14], [3.404, 9.589, 17.728], [10.469, 1.296, 20.031], [3.169, 3.539, 17.833], [9.077, 8.319, 15.657], [6.605, 4.446, 14.556], [5.024, 5.15, 14.885], [4.883, 6.155, 17.579], [3.93, 2.038, 17.121], [4.456, 9.556, 16.161], [1.633, 10.164, 16.119]]}, "structure_after_r2SCAN": {"cell_angstrom": [10.5, 10.5, 29.0], "elements": "O Si O Si O O O O O O Si O Si O O O O Si O Si O O O Si O O Si O O O O Si Si Si O O Si O Si O O O O O O O Si Si Si O Si O Si Si O Si O O O O Si O Si Si O O O O O O Si O O Hf O O Hf Hf Hf Hf O Hf O O Hf O Hf Hf Hf Hf O Hf O O O Hf O O Hf Hf O O O O O O O O O O O Hf Hf O O O O O Hf O Hf Hf O Hf Hf O O O Hf O O O O O O O Hf O O O O O O O W Al O O O Al O O Al O O O O O O O O Al O O Al Al W", "tags": "01110011101001001010010001100110000011100011000111010000011110111111101121121222211212222111122112211222212212121121222121121112222112111112121111111111111111111111111", "positions_angstrom": [[3.092, 1.121, 7.56], [0.411, 8.681, 11.316], [5.383, 5.92, 9.679], [5.888, 9.118, 10.756], [2.183, 6.984, 5.769], [3.866, 6.94, 7.809], [1.766, 2.199, 9.584], [10.233, 8.207, 9.907], [2.836, 0.781, 11.531], [9.058, 6.115, 8.478], [2.895, 9.902, 10.666], [5.565, 9.463, 7.402], [1.804, 0.98, 8.525], [0.25, 5.749, 10.435], [3.583, 2.873, 5.746], [0.832, 9.074, 6.407], [9.409, 1.494, 9.955], [8.568, 6.41, 6.968], [2.011, 10.104, 9.324], [7.041, 9.083, 7.963], [3.903, 4.361, 8.043], [0.029, 7.538, 12.405], [1.005, 6.893, 8.08], [4.42, 4.039, 6.529], [9.868, 6.897, 6.078], [5.581, 7.79, 11.607], [6.958, 1.249, 11.903], [9.535, 0.22, 5.399], [8.294, 2.97, 8.028], [0.578, 2.114, 11.927], [4.423, 9.615, 10.286], [8.001, 0.454, 5.932], [0.483, 0.132, 6.134], [3.167, 1.306, 5.955], [6.786, 10.088, 5.194], [8.024, 4.979, 6.345], [3.038, 5.022, 11.613], [7.234, 5.892, 11.556], [8.213, 4.652, 11.911], [7.524, 7.674, 7.209], [7.779, 2.079, 5.753], [0.487, 0.898, 7.581], [6.894, 8.812, 9.522], [7.394, 3.769, 12.939], [7.997, 10.326, 7.461], [5.934, 3.531, 6.735], [3.774, 6.914, 6.165], [8.254, 2.61, 9.644], [2.032, 2.151, 11.19], [2.054, 8.712, 11.378], [7.532, 3.424, 6.677], [4.53, 5.449, 12.114], [3.947, 5.738, 8.916], [5.308, 9.598, 5.804], [4.627, 8.132, 5.453], [0.841, 7.464, 6.556], [4.285, 0.281, 5.387], [6.899, 2.018, 10.421], [6.679, 10.179, 11.626], [10.325, 10.122, 11.669], [9.839, 1.145, 11.492], [4.343, 5.45, 5.701], [10.366, 6.731, 9.222], [5.694, 6.226, 11.248], [8.601, 3.931, 10.516], [1.805, 5.567, 12.525], [2.918, 3.412, 11.631], [2.869, 5.639, 10.108], [8.528, 1.365, 12.402], [1.712, 0.873, 5.322], [0.309, 5.982, 12.042], [5.974, 1.533, 13.151], [4.287, 2.357, 21.777], [8.971, 9.577, 15.792], [3.222, 0.515, 19.841], [9.487, 7.604, 23.732], [9.461, 5.87, 16.382], [10.784, 2.352, 23.36], [2.873, 7.605, 22.259], [5.536, 2.353, 23.361], [7.008, 9.353, 21.97], [9.815, 2.452, 19.708], [1.748, 7.694, 16.432], [9.536, 5.852, 21.774], [9.812, 9.407, 19.698], [9.487, 0.606, 23.732], [10.784, 5.852, 23.36], [10.785, 9.352, 23.361], [8.121, 0.603, 22.256], [1.647, 4.069, 17.876], [3.077, 7.694, 20.12], [4.502, 2.614, 19.687], [6.414, 8.349, 16.644], [9.536, 9.352, 21.774], [4.238, 7.606, 23.735], [9.578, 5.814, 19.655], [10.884, 6.034, 17.904], [4.238, 4.11, 23.736], [2.872, 4.106, 22.26], [4.459, 5.662, 19.635], [3.365, 9.37, 15.057], [1.428, 4.103, 23.782], [4.238, 0.606, 23.734], [9.488, 4.104, 23.732], [1.759, 5.855, 21.971], [0.582, 9.723, 15.099], [9.538, 2.353, 21.773], [6.681, 7.602, 23.78], [1.058, 9.512, 18.127], [7.009, 2.352, 21.971], [0.935, 2.197, 18.326], [5.535, 9.352, 23.361], [4.436, 9.194, 19.623], [8.356, 7.728, 20.112], [6.68, 0.603, 23.782], [8.178, 4.573, 15.545], [1.758, 2.353, 21.972], [1.759, 9.355, 21.972], [8.122, 4.103, 22.256], [8.327, 0.592, 20.167], [2.871, 0.604, 22.26], [1.789, 7.458, 18.476], [2.704, 4.739, 16.05], [8.121, 7.604, 22.257], [7.115, 7.878, 18.386], [5.667, 4.121, 19.815], [8.551, 9.609, 17.932], [4.287, 9.354, 21.776], [5.535, 5.852, 23.36], [7.008, 5.852, 21.969], [4.287, 5.856, 21.776], [10.498, 3.967, 16.564], [8.314, 6.184, 18.001], [1.43, 7.603, 23.784], [3.088, 4.014, 20.148], [8.519, 4.11, 20.168], [8.934, 2.651, 16.362], [7.511, -0.47, 14.683], [2.878, 5.773, 18.366], [1.43, 0.602, 23.784], [10.911, 4.231, 19.585], [6.68, 4.102, 23.782], [5.558, 7.36, 19.534], [5.175, 0.326, 15.932], [4.345, 5.458, 16.045], [6.385, 0.839, 14.708], [9.593, 5.123, 12.665], [7.094, 2.294, 15.457], [8.411, 2.06, 18.181], [7.292, 0.623, 18.709], [4.384, 7.134, 15.485], [5.653, 1.438, 18.381], [1.712, 0.649, 18.726], [10.829, 7.632, 19.858], [9.614, 0.978, 15.887], [2.644, 0.579, 17.055], [6.304, 9.68, 19.17], [3.796, 8.852, 17.716], [10.898, 0.568, 20.025], [3.594, 2.836, 17.812], [9.365, 7.622, 15.628], [6.908, 3.818, 14.566], [5.315, 4.476, 14.894], [5.273, 5.482, 17.554], [4.309, 1.326, 17.115], [4.826, 8.876, 16.137], [1.966, 9.457, 16.133]]}, "run_times": ["melt and quench of 2 cells with the learned potential PET-MAD, 64 runs (167 atoms): 2,477 to 5,431 s each on 4 vCPUs (AMD EPYC, Intel Xeon).", "r²SCAN relaxation, 128 runs (167 atoms): 90 to 1,024 s each on 16 vCPUs (AMD EPYC, Intel Xeon).", "HSE06 single point, 4 runs (167 atoms): 403 to 511 s each on 16 vCPUs (AMD EPYC)."]}